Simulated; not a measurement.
{"formula": "Rh2P", "space_group": "Fm-3m", "property": "thermal expansion", "method": {"name": "the quasi-harmonic approximation to first order (Grüneisen's relation), by finite displacements in r²SCAN", "program": "The DFT code for the forces and stresses, with our own scripts for the phonons and their sums", "known_error": "In our test of r²SCAN on 24 metals, mostly elements, the mean coefficient near 300 K was typically 10% from the measured one, and nine in ten were within 27%."}, "notes": ["The phonons are frozen waves at 2 special wavevectors, in supercells of up to 12 atoms, with the crystal pulled and pushed by up to 0.8%.", "The modes and the stiffness are kept as at 0 K, so above 300 K a real crystal's coefficient usually rises further than these do.", "The full quasi-harmonic approximation, which lets the crystal soften as it swells and here, as a simplification, takes each frequency as a straight line in the strain, is no surer than the first order.", "In our test, a finer set of wavevectors typically moved the Grüneisen parameter of a group of modes by under 0.1, but by up to 0.4, and its mean frequency by up to 6%.", "The listed modes are at the volume of 0 K, and their Grüneisen parameters are for pressure from all sides. A single mode's is less sure than a group's, above all at a low frequency.", "Left out are defects, melting and other changes of phase, and any anharmonicity beyond the modes' shift with strain.", "A mean coefficient is over the directions, and at one temperature unless a range is named. The bulk moduli are Reuss's bound. Those at 0 and 300 K are the static lattice's at those temperatures' volumes, so they have only the softening that comes from swelling. The modes are grouped by frequency, and their Grüneisen parameters are weighted by heat capacity. Those, the thermal pressures and any compliances are at the volume of 0 K with zero-point motion, and the mean coefficient is the thermal pressure over three times the modulus there.", "Wavevectors q are in the reciprocal axes of the conventional cell."], "structure": {"cell": {"a": 5.507}, "sites": [["Rh", "8c", 0.25, 0.25, 0.25], ["P", "4a", 0, 0, 0]], "relaxed_in": "r²SCAN", "starting_structure": "a measured one from the Crystallography Open Database"}, "values": {"mean_linear_expansion_at_300_K_1e-6_per_K": 7.7, "mean_linear_expansion_by_temperature_1e-6_per_K": {"100 K": 3.9, "200 K": 6.7, "300 K": 7.7, "400 K": 8.1, "500 K": 8.3, "700 K": 8.5, "1000 K": 8.7, "1300 K": 8.8}, "mean_linear_expansion_from_300_to_1000_K_1e-6_per_K": 8.4, "fully_quasi_harmonic_expansion_at_300_K_1e-6_per_K": 8.0, "mean_gruneisen_parameter_at_300_K": 2.08, "mean_frequency_by_third_of_the_modes_cm-1": {"lowest": 129, "middle": 218, "highest": 340}, "gruneisen_parameter_by_third_of_the_modes": {"lowest": 2.0, "middle": 1.8, "highest": 2.5}, "part_of_mean_expansion_by_third_of_the_modes_1e-6_per_K": {"lowest": 2.7, "middle": 2.3, "highest": 2.7}, "thermal_pressure_at_300_K_MPa_per_K": 5.6, "zero_point_swelling_percent_of_volume": 0.44, "volume_at_300_K_Å3_per_atom": 14.04, "density_at_300_K_g_per_cm3": 9.34, "static_bulk_modulus_GPa": 245, "bulk_modulus_at_0_K_GPa": 241, "bulk_modulus_at_300_K_GPa": 236, "heat_capacity_at_constant_pressure_at_300_K_J_per_K_mol_atoms": 22.9, "specific_heat_at_300_K_J_per_g_K": 0.29, "electrons_part_of_heat_capacity_J_per_K_mol_atoms": 0.2, "calculated_wavevectors": [{"at": "q = (1/4, 1/4, 1/4)", "percent_of_zone": 25.0, "modes_as_cm-1_and_gruneisen_parameter": [[97, 1.5], [97, 1.5], [132, 2.4], [225, 1.84], [226, 2.03], [226, 2.03], [318, 2.62], [318, 2.62], [365, 2.17]]}, {"at": "q = (3/4, 1/4, 1/4)", "percent_of_zone": 75.0, "modes_as_cm-1_and_gruneisen_parameter": [[132, 2.4], [133, 2.1], [143, 1.8], [197, 1.57], [210, 1.69], [240, 2.02], [321, 2.75], [328, 2.61], [377, 2.01]]}]}, "measured": ["Measured: density 9.13 g/cm³ (cubic).", "Measured: volume 13.90 Å³/atom (diffraction)."], "ground_state": {"method": "r²SCAN", "program": "dft", "energy_above_hull_meV_per_atom": 0, "magnetic_order": "none"}, "notes_on_the_results": {"notes": ["The wavevectors were chosen by the learned potentials PET-OMAD and PET-MAD, which give 7.7 and 8.2 × 10⁻⁶/K for the mean coefficient at 300 K, on structures that the potentials relaxed and DFT didn't. In our tests such a set typically missed a denser one's mean coefficient by 1%, and one time in ten by 4%.", "No mode at these wavevectors has a negative Grüneisen parameter.", "In DFT the crystal has no imaginary mode at the wavevectors that were calculated for these numbers, near the volume that zero-point motion gives it. The electrons are smeared by 0.25 eV, which can hide an instability that comes from states near the Fermi level. The crystal is stable throughout the zone in the learned potentials PET-OMAD, PET-MAD and PET-OMat, on structures that the potentials relaxed and DFT didn't.", "A separate calculation of its harmonic spectrum, by frozen waves, found no imaginary mode at its own wavevectors."]}, "run_times": {"this_property": ["The learned potential PET-OMAD, relaxation, and quasi-harmonic phonons in supercells (3-atom unit cell): 27 s on 4 vCPUs (AMD EPYC).", "The learned potential PET-MAD, relaxation, and quasi-harmonic phonons in supercells (3-atom unit cell): 43 s on 4 vCPUs (AMD EPYC).", "The learned potential PET-OMat, relaxation, and quasi-harmonic phonons in supercells (3-atom unit cell): 28 s on 4 vCPUs (AMD EPYC).", "r²SCAN single point, 6 runs (3 atoms, 15×15×15 k-mesh): 9 to 11 s each on 4 vCPUs (Intel Xeon), summing to 59 s.", "r²SCAN single point, 10 runs (12 atoms, 180 k-points): 6 to 23 s each on 16 vCPUs, summing to 2.6 min.", "Together these used 52 vCPU-minutes."]}}